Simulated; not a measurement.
{"formula": "HgIn2Te4", "space_group": "I-4", "property": "Pockels effect", "method": {"name": "r²SCAN perturbation theory for χ⁽²⁾, the Raman tensors and the Born charges, and r²SCAN+rVV10 finite displacements for the vibrations at Γ, in a clamped cell at 0 K and at low optical frequency", "program": "The DFT code, with our own scripts for combining those by Veithen, Gonze and Ghosez's formula", "known_error": "In our tests on three crystals whose gaps in r²SCAN are under 1.5 eV, CdSe's r was 0.9 times the measured one, GaAs's 1.4 times, and CuCl's had the wrong sign."}, "notes": ["r is in Voigt's notation, with x, y and z along a, b and c. Symmetry gives the entries that aren't listed, and all change sign in the inverted crystal.", "Each largest value is over all polarisations of the light and directions of the field. The field's sense, which isn't given, is the one that makes r positive, and its parts' signs follow that.", "A field E changes the refractive index n by −n³rE/2.", "The tests that give the known error had no compound of Hg.", "The values leave out spin–orbit coupling.", "The remaining notes are on the crystal's structure and ground state.", "Without spin–orbit coupling, a narrow gap in r²SCAN+rVV10 of a compound of Sb, Te, Hg or Tl can be too wide as well as too narrow.", "With spin–orbit coupling a gap in r²SCAN+rVV10 is usually too narrow, so it needn't be nearer the real one than the gap without."], "values": {"largest_r_pm_per_V": 8.78, "largest_n3r_pm_per_V": 265, "largest_n3r_over_the_permittivity_along_the_field_pm_per_V": 19.1, "of_the_largest_r": {"light_polarised": "at θ = 52° from z and φ = −41° from x", "field": "at θ = 61° from z and φ = −41° from x", "electrons_part_pm_per_V": 7.11, "ions_part_pm_per_V": 1.67, "clamped_permittivity_along_the_field": 13.9, "vibrations_that_give_most": [{"frequency_cm-1": 37, "part_pm_per_V": 1.56, "kinetic_energy": "45% on Hg, 40% on Te and 15% on In"}, {"frequency_cm-1": 160, "part_pm_per_V": -0.4, "kinetic_energy": "56% on In and 44% on Te"}]}, "r_pm_per_V": {"r41": -7.84, "r63": -6.79, "r51": 1.07, "r13": 0.87}, "electrons_parts_pm_per_V": {"r41": -6.16, "r63": -6.04, "r51": 0.88, "r13": 0.86}, "ions_parts_pm_per_V": {"r41": -1.69, "r63": -0.75, "r51": 0.19, "r13": 0.01}, "refractive_indices_for_light_polarised": {"across c": 3.127, "along c": 3.096}}, "structure": {"cell": {"a": 6.284, "c": 12.457}, "sites": [["Hg", "2a", 0, 0, 0], ["In", "2b", 0, 0, 0.5], ["In", "2c", 0, 0.5, 0.25], ["Te", "8g", 0.2221, 0.2732, 0.6383]], "relaxed_in": "r²SCAN+rVV10", "starting_structure": "a measured one from the Crystallography Open Database"}, "ground_state": {"method": "r²SCAN+rVV10", "program": "dft", "energy_above_hull_meV_per_atom": 0, "magnetic_order": "none"}, "notes_on_the_results": {"notes": ["The electrons' response keeps r²SCAN's own gap, which is about 1.0 eV on its k-mesh, though a mesh can miss the band edges. The cell is clamped, as above its acoustic resonances, so the part that a piezoelectric strain adds is left out.", "The product n³r is largest for about the same light and field as r.", "The ratio of n³r to the clamped permittivity along the field is largest for about the same light and field as r."]}, "run_times": {"this_property": ["r²SCAN DFPT Raman tensors and χ⁽²⁾ with their ground state (7 atoms, 4×4×4 k-mesh, 10×10×10 k-mesh for the density and further k-points of its own for the field's response): 11 min on 16 vCPUs (AMD EPYC).", "r²SCAN+rVV10 finite-difference Γ-point phonons with their ground state (7 atoms, 5×5×5 k-mesh): 4.4 min on 4 vCPUs (Intel Xeon 6975P-C).", "r²SCAN DFPT permittivity and Born charges with their ground state (7 atoms, 5×5×5 k-mesh, 9×9×9 k-mesh for the density and further k-points of its own for the field's response): 79 s on 16 vCPUs (AMD EPYC).", "Together these used 3.7 vCPU-hours."]}}